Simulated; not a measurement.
{"formula": "Ba3InSi", "space_group": "C2/m", "property": "plasma frequency and Fermi velocity", "method": {"name": "r²SCAN", "program": "The DFT code and BoltzTraP2 26.3.1", "known_error": "In our tests on 28 metals, its plasma frequencies missed the measured ones by 13% in the median and were mostly too high, most of all in the magnets Fe and FeSn, at 1.7 and 2.6 times the measured."}, "notes": ["BoltzTraP2 interpolated the bands from 403 irreducible k-points. The sums over the Fermi surface are at 300 K, without spin–orbit coupling. The plasma frequency is Drude's, unscreened. All electrons are taken to have one mean free path λ, which isn't calculated. Correlations that make electrons heavier are left out.", "These are the figures of the magnetic order that is given, and can change much with that order."], "caution": "The crystal's structure or ground state is in some doubt; see the notes after the results.", "values": {"plasma_frequency_eV": 2.07, "rms_fermi_velocity_1e5_m_per_s": 3.53, "resistivity_times_mean_free_path_1e-16_ohm_m2": 46.7, "lowest_plasma_frequency_eV": 0.77, "highest_plasma_frequency_eV": 3.31, "resistivity_times_mean_free_path_along_best_axis_1e-16_ohm_m2": 19.4, "resistivity_times_mean_free_path_along_worst_axis_1e-16_ohm_m2": 246, "spin_polarisation_of_current_percent": 4}, "structure": {"cell": {"a": 19.426, "b": 4.231, "c": 10.059, "beta": 95.29}, "sites": [["Ba", "4i", 0.0501, 0, 0.1822], ["Ba", "4i", 0.2448, 0, 0.802], ["Ba", "4i", 0.3931, 0, 0.4345], ["In", "4i", 0.3949, 0, 0.0778], ["Si", "4i", 0.2214, 0, 0.4519]], "relaxed_in": "r²SCAN", "starting_structure": "a calculated one from the Alexandria database"}, "ground_state": {"method": "r²SCAN", "program": "dft", "energy_above_hull_meV_per_atom": 102, "magnetic_order": "ferromagnetic", "kind_of_order_is_decided_in_this_method": false}, "notes_on_the_results": {"notes": ["The plasma frequency is 3.31 eV along b, 1.12 at 17° from c and 0.77 at 17° from the normal to the bc plane, with a root mean square of 2.07.", "The resistivity times λ is 19.4 × 10⁻¹⁶ Ω m² along b, 115 at 18° from c and 246 at 18° from the normal to the bc plane, with a harmonic mean of 46.7.", "The mean plasma frequency is 1.49 eV for the majority spin and 1.43 eV for the minority spin, which add in squares. In these sums the two spins have 0.24 and 0.30 states per eV and atom, with root-mean-square velocities of 3.81 and 3.29 × 10⁵ m/s. With one relaxation time, the current's spin polarisation is 4%, in favour of the majority spin.", "The remaining notes are on the crystal's structure and ground state.", "DFT often gives a metal weak moments that the real one lacks, so this one's may not be real."]}, "run_times": {"this_property": ["r²SCAN single point with band energies, 5 runs (10 atoms, 240 k-points, spin-polarised): from 44 s (bands at 403 k-points) to 68 s (bands at 320 k-points) on 16 vCPUs (AMD EPYC), summing to 4.5 min.", "BoltzTraP2, band interpolation and Boltzmann transport, 3 runs (10 atoms): from 3 s (14 bands, 60 irreducible k-points) to 5 s (13 bands, 403 irreducible k-points) on 4 vCPUs (AMD EPYC), summing to 12 s.", "Together these used 72 vCPU-minutes."]}}